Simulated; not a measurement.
{"formula": "Ti5Ni4P4", "space_group": "I4/m", "property": "orbital make-up of the electronic states", "method": {"name": "r²SCAN, with Löwdin's projections of the states", "program": "our DFT code", "known_error": "In our tests on 61 crystals, our DFT code and VASP agreed within 0.05 eV on a centre and 1 point on a share nine times in ten, but another choice of orbitals often changes a share by 10 to 60% of itself, and typically moves a centre by 0.1 eV, or by 0.3 for an early metal's d and 0.7 for a metal's p."}, "notes": ["Our DFT code projects the states on free atoms' orbitals, made orthogonal by Löwdin's method, and our own script averages over energy, so counts and shares are approximate.", "A shell's centre is the mean energy of the middle 80% of its filled states, over all its element's atoms, and its marks are the means around their 10% and 90% points. Its count includes its share of the bonds, so a formally empty shell has one too.", "Energies are from the Fermi level, and states are counted down to −12 eV, or −17 for Ti 3d and P 3p. A shell may have gaps between its marks, so its centre is a mean and needn't be a level. Weight in a distant band can pull a mark far out, and the centre too.", "Densities of states are of both spins, and are converged to about 5%, except beside narrow peaks and in dips. Those at the Fermi level are averaged over about 0.1 eV, so beside a steep edge they take in its tail.", "The rest of the states lies in shells that aren't named, such as most elements' outer s, or in no orbital, as between the atoms. Most metals' empty p shells aren't projected on, so their neighbours' counts and shares take in part of that weight."], "values": {"filled_shells": {"Ti 3d": {"electrons_per_atom": 3.1, "centre_eV": -2.09, "lower_mark_eV": -6.2, "upper_mark_eV": -0.3}, "Ni 3d": {"electrons_per_atom": 8.9, "centre_eV": -2.39, "lower_mark_eV": -4.6, "upper_mark_eV": -0.9}, "P 3p": {"electrons_per_atom": 3.9, "centre_eV": -4.96, "lower_mark_eV": -6.8, "upper_mark_eV": -2.0}}, "states_at_the_fermi_level_per_eV_per_atom": 0.74, "mean_states_per_eV_per_atom_in_ranges_from_the_fermi_level": {"−1.5 to 0 eV": 0.9, "−0.3 to 0 eV": 0.7, "0 to 0.3 eV": 0.66, "0 to 1.5 eV": 0.54}, "shares_at_the_fermi_level_percent": {"Ti 3d": 55, "Ni 3d": 31, "P 3p": 6, "the rest": 7}, "states_at_the_fermi_level_per_eV_per_atom_of_its_element": {"Ti 3d": 1.07, "Ni 3d": 0.76, "P 3p": 0.15}}, "structure": {"cell": {"a": 9.739, "c": 3.486}, "sites": [["Ti", "2a", 0, 0, 0], ["Ti", "8h", 0.2997, 0.3723, 0], ["Ni", "8h", 0.1082, 0.5836, 0], ["P", "8h", 0.059, 0.252, 0]], "relaxed_in": "r²SCAN", "starting_structure": "a calculated one, made by putting other elements into a structure from the Materials Project or the Crystallography Open Database and relaxing it with the learned potential PET-OMat"}, "ground_state": {"method": "r²SCAN", "program": "our DFT code", "energy_above_hull_meV_per_atom": 3, "magnetic_order": "none"}, "notes_on_the_results": {"notes": ["Within 1.5 eV of the Fermi level the density of states, per eV and atom and averaged over about 0.1 eV, is highest (1.27) at −1.15 eV. Within 1.5 eV of the Fermi level it is lowest (0.44) at +0.75 eV."]}, "run_times": {"this_property": ["Our DFT code, r²SCAN single point with density of states (13 atoms, 11×11×11 k-mesh, 20×20×20 k-mesh for the density of states): 78 s on 16 vCPUs (AMD EPYC)."]}}